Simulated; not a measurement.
{"formula": "Ni3Al", "space_group": "Pm-3m", "property": "electric field gradients and quadrupole couplings", "method": {"name": "r²SCAN", "program": "our DFT code", "known_error": "In our tests on 74 crystals, none a known magnet or with a U, 83 quadrupole couplings lay typically 10% from the measured ones, but small ones can be far off, and in four salts with nearly degenerate d orbitals Fe's Mössbauer splittings were mostly 1.6 to 3 times too large."}, "notes": ["The gradients are for atoms at rest. Vzz is the tensor's principal value of largest size. A coupling is the size of eQVzz/h, for the isotope's tabulated quadrupole moment Q (Stone, IAEA, INDC(NDS)-0833, 2021).", "The gradient at Ni is less sure than the known error says. In our repeats of gradients over 0.3 × 10²¹ V/m² that passed our other checks, our DFT code's and VASP's sizes differed by over a quarter at 17 of 48 sites of Ni and 12 of 44 of Ir, against 4% of all others.", "The gradients are those of the magnetic state, whose order, uneven filling of the orbitals or slight distortion can give a site a gradient or an asymmetry that the structure's symmetry forbids. Where it makes a site's atoms differ, the largest is given. An NQR line leaves out the hyperfine field of that order, which would split it.", "The remaining notes are on the crystal's structure and ground state.", "r²SCAN can give a metal moments that are too large, or that the real one lacks, and can choose the wrong order."], "values": {"sites": {"Ni": {"Vzz_1e21_V_per_m2": -1.58, "asymmetry": 0.0, "Vzz_axis": "along ⟨100⟩", "isotope": "61Ni", "quadrupole_coupling_size_MHz": 6.21, "highest_NQR_line_MHz": 3.1}, "Al": {"Vzz_1e21_V_per_m2": 0.0}}}, "structure": {"cell": {"a": 3.526}, "sites": [["Ni", "3c", 0, 0.5, 0.5], ["Al", "1a", 0, 0, 0]], "relaxed_in": "r²SCAN", "starting_structure": "a calculated one from the Materials Project"}, "ground_state": {"method": "r²SCAN", "program": "our DFT code", "energy_above_hull_meV_per_atom": 0, "magnetic_order": "ferromagnetic"}, "notes_on_the_results": {"notes": ["By Löwdin's projections, Ni's d orbitals hold 8.86 electrons, and dxy + dx²−y² − (dxz + dyz)/2 − dz² is +0.05, with z along the axis of Vzz. These counts move charge from anions to cations, so they compare only between sites with like neighbours, and to about 0.03 electron. A positive imbalance makes Vzz more positive, but uneven p orbitals, which aren't counted, often outweigh it."]}, "run_times": {"this_property": ["Our DFT code, r²SCAN single point with electric field gradients (4 atoms, 24,334 k-points, spin-polarised): 17 s on 16 vCPUs (AMD EPYC).", "Our DFT code, r²SCAN single point with electric field gradients (4 atoms, 9,826 k-points, spin-polarised): 27 s on 4 vCPUs (AMD EPYC).", "Our DFT code, r²SCAN single point (4 atoms, 4,394 k-points, spin-polarised): 17 s on 4 vCPUs (AMD EPYC).", "Together these used 7.5 vCPU-minutes."]}}